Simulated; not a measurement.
{"formula": "CsTlFe2Br8", "space_group": "P-1", "property": "magnetic ground state among collinear orders", "method": {"name": "r²SCAN+U+rVV10 (U = 2.5 eV on Fe)", "program": "dft", "known_error": "On oxides and halides with a U in our tests, it told rightly whether a magnet has a net moment or is an antiferromagnet in 158 of 184, missed measured ordered moments by 0.3 μB on average, and gave an order to 10 of 11 that really have none. Its competing phases and elements may have used any of our builds. Put on one zero, their energies agreed within 0.13 meV per atom in nine of ten, but about one magnetic run in fifty ended in another state."}, "notes": ["The moments are spins alone, and a site's is that within a sphere whose radius is about 0.4 of its atom's shortest bond.", "A label such as Br3 counts that element's sites, in the structure's order.", "The values with spin–orbit coupling rest on a further run, with no atom moved and the spins started along c. All the others leave it out.", "In our tests on five chlorides and bromides, the gap in r²SCAN with a U was up to 1.5 eV too narrow."], "caution": "Some of these results are doubtful; see the notes after them.", "structure": {"cell": {"a": 6.339, "b": 6.538, "c": 11.238, "alpha": 88.21, "beta": 86.86, "gamma": 71.87}, "sites": [["Cs", "1a", 0, 0, 0], ["Tl", "1b", 0, 0, 0.5], ["Fe", "2i", 0.4772, 0.4211, 0.2623], ["Br", "2i", 0.1366, 0.6355, 0.7379], ["Br", "2i", 0.2952, 0.7951, 0.2597], ["Br", "2i", 0.3794, 0.273, 0.4416], ["Br", "2i", 0.4073, 0.2733, 0.0855]], "relaxed_in": "r²SCAN+U+rVV10 (U = 2.5 eV on Fe)", "starting_structure": "a calculated one from the Alexandria database"}, "values": {"magnetic_order": "antiferromagnetic", "kind_of_order_is_decided_in_this_method": true, "net_moment_μB_per_formula_unit": 0.0, "site_moments_μB": {"Fe": [3.89, -3.89], "Br3": [0.13, -0.13], "Br4": [0.13, -0.13], "Br1": [0.13, -0.13], "Br2": [0.12, -0.12]}, "with_spin_orbit": {"sizes_of_spin_moments_μB": {"Fe": 3.88}}, "without_it_on_the_same_k_points": {"sizes_of_spin_moments_μB": {"Fe": 3.89}}, "list_of_orders": [{"order": "the ground state's order (spins opposed in none of the Fe–Fe pairs at 5.52 Å, none at 5.91 Å and half at 6.49 Å)", "energy_meV_per_magnetic_atom": -4.8}, {"order": "spins opposed in none of the Fe–Fe pairs at 5.52 Å, all at 5.91 Å and half at 6.49 Å", "energy_meV_per_magnetic_atom": -4.2}, {"order": "spins opposed in all of the Fe–Fe pairs at 5.52 Å, none at 5.91 Å and half at 6.49 Å", "energy_meV_per_magnetic_atom": -3.5}, {"order": "spins opposed in all of the Fe–Fe pairs at 5.52 Å, all at 5.91 Å and half at 6.49 Å", "energy_meV_per_magnetic_atom": -2.9}, {"order": "parallel spins", "energy_meV_per_magnetic_atom": 0}]}, "ground_state": {"method": "r²SCAN+U+rVV10", "program": "dft", "energy_above_hull_meV_per_atom": 41}, "notes_on_the_results": {"notes": ["By their coarse meshes of k-points, the list's energies can be several meV off.", "The crystal's relaxation began in space group C2/m with 12 atoms in the primitive cell, and didn't keep that symmetry.", "Spins are parallel out to 6.34 Å, and opposed in all of the Fe–Fe pairs at 6.54 Å and in all at 7.50 Å. The spins form alternating (2 −1 0) layers, 2.4 Å apart.", "This is the lowest state found from 18 collinear starts. The list's distances and energies, per Fe, are from rougher runs with fewer k-points, on the structure to which parallel spins first relaxed. With the two compared states relaxed and with the full k-points, this state lies 6.4 meV per Fe below parallel spins. The list leaves out further states, from −1.7 up.", "Parallel spins gain 16.1 meV per Fe by a distortion that changes the crystal's symmetry, to which an opposed order led, and the comparison allows for that."]}}